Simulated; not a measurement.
{"formula": "Mn3Al2Si3O12", "space_group": "Ia-3d", "property": "the elastic constants, and the bulk, shear and Young's moduli", "method": {"name": "small strains, starting from the crystal as relaxed in r²SCAN+D4", "program": "our DFT code", "run_in": "r²SCAN+D4", "as_run": ["Our DFT code strained the relaxed crystal, in r²SCAN+D4."], "in_general": "The cell is strained slightly along each independent direction, its atoms are relaxed, and the elastic constants are read from the stresses, in the ground state's own method and magnetic order. The moduli are Hill's means for a dense polycrystal at 0 K. They say how a perfect crystal gives at first, and nothing of when it yields or breaks. Our DFT code, VASP or ABINIT gives the forces and stresses, and our own scripts fit the constants to them. Outside our DFT code they also relax the atoms, and they correct VASP's stress for its cutoff."}, "notes": ["Our DFT code strained the relaxed crystal, in r²SCAN+D4."], "values": {"bulk_modulus_in_GPa": 182, "shear_modulus_in_GPa": 95, "Young's_modulus_in_GPa": 244}, "structure": {"cell": {"a": 11.58}, "sites": [["Mn", "24c", 0.125, 0, 0.25], ["Al", "16a", 0, 0, 0], ["Si", "24d", 0.375, 0, 0.25], ["O", "96h", 0.035, 0.048, 0.6521]], "relaxed_in": "r²SCAN+D4", "starting_structure": "a measured one from the Crystallography Open Database"}, "notes_on_the_results": {"notes": ["Elastic constants in GPa (atoms relaxed under strains of about 1%, averaged over magnetic domains): C₁₁ = 315, C₁₂ = 116, C₄₄ = 93.1.", "A polycrystal, by Hill's mean: bulk modulus 182 GPa, shear modulus 95.4 GPa, Young's modulus 244 GPa, Poisson's ratio 0.28.", "A scan of these strained cells with the program dftd4 found no sharp step in D4."]}, "run_times": {"this_calculation": ["Our DFT code, r²SCAN+D4 relaxation in a fixed cell for the elastic constants, 5 runs (80 atoms, 3×3×3 k-mesh, spin-polarised): from 86 s (4 steps) to 4.3 min (5 steps) on 16 vCPUs (AMD EPYC), summing to 15 min.", "dftd4, D4 dispersion coefficients under strain (80 atoms): 3 s on 4 vCPUs (AMD EPYC).", "Together these used 4.0 vCPU-hours."]}}